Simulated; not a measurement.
{"formula": "C5H6Br2N2O2", "space_group": "Pnma", "property": "spin–orbit splittings at the band edges", "method": {"name": "r²SCAN with spin–orbit coupling", "program": "dft", "known_error": "In our tests on 11 semiconductors with no atom heavier than tellurium, r²SCAN's split-off energies were typically 5% under the measured ones (in Carrier and Wei, arXiv:cond-mat/0403409), while its gaps are usually too narrow, and its spin splittings have had only one test against measurement (Sakano et al., arXiv:1205.3005)."}, "notes": ["The bands, and so the gap, were made self-consistent with spin–orbit coupling, with no atom moved.", "The crystal has an inversion, which with time reversal keeps every level twofold, so no band's spins are split.", "Coordinates of k are in the reciprocal axes of the conventional cell.", "The remaining notes are on the crystal's structure and ground state.", "In a crystal of molecules, the gap in r²SCAN+rVV10 was typically 35 to 45% narrower than by G₀W₀ in our tests."], "values": {"r²SCAN_gap_without_the_coupling_eV": 3.13, "r²SCAN_gap_with_the_coupling_eV": 3.13, "valence_top_at": "Γ", "conduction_bottom_at": "zone-boundary point k = (0, 0, 0.5)", "valence_spin_splitting_meV": 0, "valence_spin_splitting_coefficient_α_eV_Å": 0, "conduction_spin_splitting_meV": 0, "conduction_spin_splitting_coefficient_α_eV_Å": 0}, "structure": {"cell": {"a": 7.877, "b": 7.482, "c": 13.182}, "sites": [["C", "4c", 0.1316, 0.25, 0.0575], ["C", "4c", 0.2993, 0.25, 0.1174], ["C", "4c", 0.3533, 0.25, 0.9402], ["C", "8d", 0.1867, 0.5821, 0.6817], ["H", "8d", 0.0678, 0.5862, 0.7239], ["H", "8d", 0.1894, 0.0387, 0.6357], ["H", "8d", 0.2101, 0.0784, 0.2367], ["O", "4c", 0.4201, 0.25, 0.8576], ["O", "4c", 0.4906, 0.25, 0.4053], ["N", "4c", 0.1746, 0.25, 0.9575], ["N", "4c", 0.4229, 0.25, 0.0338], ["Br", "4c", 0.0282, 0.25, 0.8487], ["Br", "4c", 0.1567, 0.25, 0.4473]], "relaxed_in": "r²SCAN+rVV10", "starting_structure": "a measured one from the Crystallography Open Database"}, "ground_state": {"method": "r²SCAN+rVV10", "program": "dft", "energy_above_hull_meV_per_atom": 344, "magnetic_order": "none"}, "notes_on_the_results": {"notes": ["Without the coupling, neither edge is a threefold level that lies clear of the other bands, so no split-off energy is given.", "The remaining notes are on the crystal's structure and ground state.", "Its volume ends 8% smaller than in the measured structure from which it began. The calculation leaves out thermal and zero-point expansion."]}, "run_times": {"this_property": ["r²SCAN single point, 2 runs (68 atoms): 12 s (18 k-points) and 24 s (75 k-points) on 16 vCPUs (Intel Xeon).", "r²SCAN single point with band energies, 2 runs (68 atoms, 18 k-points): 8 s (bands at 8 k-points) and 25 s (bands at 37 k-points) on 16 vCPUs.", "r²SCAN+SOC single point with band energies (68 atoms, 18 k-points, with a search for the band edges over many further k-points): 18 s on 16 vCPUs (AMD EPYC).", "Together these used 23 vCPU-minutes."]}}